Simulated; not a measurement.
{"formula": "SrCu4P3", "space_group": "P4/mmm", "property": "orbital make-up of the electronic states", "method": {"name": "r²SCAN, with Löwdin's projections of the states", "program": "our DFT code", "known_error": "In our tests on 61 crystals, our DFT code and VASP agreed within 0.05 eV on a centre and 1 point on a share nine times in ten, but another choice of orbitals often changes a share by 10 to 60% of itself, and typically moves a centre by 0.1 eV, or by 0.3 for an early metal's d and 0.7 for a metal's p."}, "notes": ["Our DFT code projects the states on free atoms' orbitals, made orthogonal by Löwdin's method, and our own script averages over energy, so counts and shares are approximate.", "A shell's centre is the mean energy of the middle 80% of its filled states, over all its element's atoms, and its marks are the means around their 10% and 90% points. Its count includes its share of the bonds, so a formally empty shell has one too.", "Energies are from the Fermi level, and states are counted down to −12 eV, or −17 for P 3p. A shell may have gaps between its marks, so its centre is a mean and needn't be a level. Weight in a distant band can pull a mark far out, and the centre too.", "Densities of states are of both spins, and are converged to about 5%, except beside narrow peaks and in dips. Those at the Fermi level are averaged over about 0.1 eV, so beside a steep edge they take in its tail.", "The rest of the states lies in shells that aren't named, such as most elements' outer s, or in no orbital, as between the atoms. Most metals' empty p shells aren't projected on, so their neighbours' counts and shares take in part of that weight.", "The empty d shell of Sr is projected on for the shares, and not for the counts.", "The d shell of Sr is wide enough to take in part of the neighbours' states, so its weight at the Fermi level can be too high."], "values": {"filled_shells": {"Cu 3d": {"electrons_per_atom": 9.7, "centre_eV": -3.39, "lower_mark_eV": -4.8, "upper_mark_eV": -2.1}, "P 3p": {"electrons_per_atom": 4.2, "centre_eV": -4.34, "lower_mark_eV": -6.9, "upper_mark_eV": -1.0}}, "states_at_the_fermi_level_per_eV_per_atom": 0.28, "mean_states_per_eV_per_atom_in_ranges_from_the_fermi_level": {"−1.5 to 0 eV": 0.37, "−0.3 to 0 eV": 0.26, "0 to 0.3 eV": 0.27, "0 to 1.5 eV": 0.17}, "shares_at_the_fermi_level_percent": {"P 3p": 54, "Cu 3d": 29, "Sr 4d": 6, "the rest": 11}, "states_at_the_fermi_level_per_eV_per_atom_of_its_element": {"Sr 4d": 0.13, "Cu 3d": 0.16, "P 3p": 0.4}}, "structure": {"cell": {"a": 4.068, "c": 7.412}, "sites": [["Sr", "1a", 0, 0, 0], ["Cu", "4i", 0, 0.5, 0.3276], ["P", "1b", 0, 0, 0.5], ["P", "2h", 0.5, 0.5, 0.1552]], "relaxed_in": "r²SCAN", "starting_structure": "a calculated one from the Alexandria database"}, "ground_state": {"method": "r²SCAN", "program": "our DFT code", "energy_above_hull_meV_per_atom": 9, "magnetic_order": "none"}, "notes_on_the_results": {"notes": ["Within 1.5 eV of the Fermi level the density of states, per eV and atom and averaged over about 0.1 eV, is highest (0.57) at the lower end of that range. Within 1.5 eV of the Fermi level it is lowest (0.084) at +0.90 eV."]}, "run_times": {"this_property": ["Our DFT code, r²SCAN single point with density of states, 2 runs (8 atoms, 405 k-points, 2,304-point k-mesh for the density of states): 31 to 32 s each on 4 vCPUs (AMD EPYC).", "Of these, the runs added for the analysis of the shells (methods run: r²SCAN) used 2.1 vCPU-minutes.", "Of these, the runs added for the analysis of the Fermi level (methods run: r²SCAN) used 2.1 vCPU-minutes.", "A calculation may also rest on runs that weren't added for it."]}}